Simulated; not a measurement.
{"formula": "BeSeO3·H2O", "space_group": "P2_12_12_1", "property": "point defect", "of": {"defect": "Ga on Be's site"}, "method": {"name": "HSE06 supercell at one k-point, with the atoms held where r²SCAN left them after a search in PBEsol, and corrected for its size", "program": "VASP 6.6.1, with our DFT code for the band gap and the permittivities, and pydefect 0.10.1 for the correction"}, "notes": ["Charges from +1 to −3 were calculated, in a supercell of 128 atoms whose images lie 11.2 Å apart. There, at one mean-value k-point, away from Γ, VASP relaxed 20 defect structures with PBEsol, and then, with r²SCAN, the best at each charge that the defect held. A relaxation stops, often at its first step in the second functional, once it is predicted to gain under 4 meV more in the first or 8 meV in the second, and that gain is counted. One that runs out of steps may have up to 50 meV left. The size correction (after Kumagai and Oba) uses a static permittivity of 4.4 to 6.1 by axis.", "Only the nearest neighbours are listed, so longer bonds may be left out.", "The remaining notes are on the crystal's structure and ground state.", "The gap in r²SCAN is typically 20 to 30% too narrow, by our tests."], "caution": "Some of these results are doubtful; see the notes after them.", "structure": {"cell": {"a": 5.593, "b": 7.524, "c": 7.819}, "sites": [["Be", "4a", 0.114, 0.2383, 0.2323], ["H", "4a", 0.1325, 0.5918, 0.5588], ["H", "4a", 0.2269, 0.5381, 0.1845], ["Se", "4a", 0.2077, 0.0842, 0.5764], ["O", "4a", 0.091, 0.0874, 0.0836], ["O", "4a", 0.1614, 0.767, 0.2117], ["O", "4a", 0.21, 0.8302, 0.8841], ["O", "4a", 0.2336, 0.4152, 0.142]], "relaxed_in": "r²SCAN", "starting_structure": "a calculated one from the Materials Project"}, "values": {"host_band_gap_eV": 6.58, "stable_charges": null, "transition_levels": [{"charges": "+1/-1", "above_valence_band_eV": 4.15, "below_conduction_band_eV": 2.43}, {"charges": "-1/-3", "above_valence_band_eV": null, "below_conduction_band_eV": null}]}, "ground_state": {"method": "r²SCAN", "program": "our DFT code", "energy_above_hull_meV_per_atom": 0, "magnetic_order": "none"}, "notes_on_the_results": {"notes": ["VASP then ran HSE06 on five of the defect's structures and on the perfect cell, with the atoms held. Those are the states that were stable in r²SCAN or might become so, and the hybrid hasn't tested any other charge. The valence-band top is the perfect cell's highest level, moved by r²SCAN's step from its k-point to the true top, and the gap of 6.6 eV is HSE06's by our DFT code.", "The study in r²SCAN has these doubts. At a charge of −3, but for the move of the conduction-band bottom to HSE06's, electrons are bound hardly more deeply than in the perfect crystal, if at all, and may lie on the host. So that charge isn't counted. Whether a charge more negative than −1 is stable isn't known, since that turns on an energy that this method can't give. The hybrid ran only on its structures, so a level beside a charge of −3 isn't settled here either.", "As the Fermi level rises through the gap, the defect's charge seems to go from +1 to −1, then −3. (+1/−1) lies 4.15 eV above the valence-band top and 2.43 eV below the conduction-band bottom. It takes more than one electron at once (negative U), and there the charge 0 lies 0.44 eV higher. (−1/−3) isn't settled, and came out 5.39 eV above the valence-band top and 1.19 eV below the conduction-band bottom. It takes more than one electron at once (negative U), and there the charge −2 lies 0.43 eV higher.", "Counting from the valence-band top, the study from r²SCAN's energies, in the same gap, has (+1/−1) at 3.99 eV; (−1/−3) at 5.27 eV. Not all of that study's levels are settled.", "At a charge of +1, it has 4 O at 1.84 Å, where Be had 4 O at 1.62 to 1.65 Å. At a charge of −1, it has 4 O at 1.82 to 2.00 Å, where Be had 4 O at 1.62 to 1.65 Å, and lies 0.5 Å off the site, and one O atom has moved 1.1 Å off its site. At a charge of −3, it has 4 O at 1.91 to 1.96 Å, where Be had 4 O at 1.62 to 1.65 Å, and one O atom has moved 1.5 Å off its site.", "HSE06 often makes so wide a gap too narrow, by a few tenths of an eV or, in the widest, by over 2 eV, so levels may lie further from one edge or both than is given, and one just inside the true gap may be missed."], "on_the_method": {"known_error": "Twenty donors' levels were 0.13 eV from measured ones on average, but the eight deeper than 0.1 eV were 0.3 off and the worst 1.2."}}, "run_times": {"this_property": ["Our DFT code, r²SCAN single point (32 atoms, 36 k-points): 30 s on 4 vCPUs (Intel Xeon).", "Our DFT code, HSE06 single point with band energies (32 atoms, 16 k-points, bands at 1 k-point): 62 s on 16 vCPUs (AMD EPYC).", "Our DFT code, r²SCAN single point with band energies (32 atoms, 54 k-points, bands at 4 k-points): 25 s on 4 vCPUs (AMD EPYC).", "Our DFT code, r²SCAN DFPT Γ-point phonons, permittivity and Born charges with their ground state (32 atoms, 36 k-points, further k-points of its own for the field's response): 80 s on 16 vCPUs (AMD EPYC).", "pydefect, finite-size charge corrections, 25 runs: 2 to 3 s each on 4 vCPUs, summing to 61 s.", "Its runs, timed or not, include those on the perfect crystal, and the semilocal search for the defect's structures."]}}